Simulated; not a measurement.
{"formula": "C2H4NaO6P", "space_group": "P2/c", "property": "orbital make-up of the electronic states", "method": {"name": "r²SCAN+rVV10, with Löwdin's projections of the states", "program": "our DFT code", "known_error": "In our tests on 61 crystals, our DFT code and VASP agreed within 0.05 eV on a centre and 1 point on a share nine times in ten, but another choice of orbitals often changes a share by 10 to 60% of itself, and typically moves a centre by 0.1 eV, or by 0.3 for an early metal's d and 0.7 for a metal's p."}, "notes": ["Our DFT code projects the states on free atoms' orbitals, made orthogonal by Löwdin's method, and our own script averages over energy, so counts and shares are approximate.", "A shell's centre is the mean energy of the middle 80% of its filled states, over all its element's atoms, and its marks are the means around their 10% and 90% points. Its count includes its share of the bonds, so a formally empty shell has one too.", "What a shell has below the lowest energy that is counted, as in the 2s bands of N, O and F, is left out, so its count can be short.", "Energies are from the valence-band top, and states are counted down to −12 eV. A shell may have gaps between its marks, so its centre is a mean and needn't be a level. Weight in a distant band can pull a mark far out, and the centre too.", "The shares of the highest filled and the lowest empty state are means over any states that are degenerate with them. Those within 0.3 eV can differ, since a flatter band nearby can outweigh that state.", "The rest of the states lies in shells that aren't named, such as most elements' outer s, or in no orbital, as between the atoms. Most metals' empty p shells aren't projected on, so their neighbours' counts and shares take in part of that weight.", "The remaining notes are on the crystal's structure and ground state.", "The gap in r²SCAN+rVV10 is typically 20 to 30% too narrow, by our tests."], "structure": {"cell": {"a": 9.744, "b": 5.246, "c": 14.441, "beta": 130.31}, "sites": [["Na", "2a", 0, 0, 0], ["Na", "2f", 0.5, 0.3064, 0.25], ["H", "4g", 0.1062, 0.4783, 0.4555], ["H", "4g", 0.2436, 0.0966, 0.747], ["H", "4g", 0.2545, 0.3071, 0.8478], ["H", "4g", 0.4366, 0.2036, 0.4293], ["C", "4g", 0.1464, 0.4753, 0.68], ["C", "4g", 0.2746, 0.2916, 0.7815], ["P", "4g", 0.3817, 0.1853, 0.5558], ["O", "4g", 0.0187, 0.3844, 0.8927], ["O", "4g", 0.1896, 0.3168, 0.1677], ["O", "4g", 0.222, 0.2675, 0.5427], ["O", "4g", 0.348, 0.2687, 0.4388], ["O", "4g", 0.4343, 0.0906, 0.0866], ["O", "4g", 0.4537, 0.3571, 0.8347]], "relaxed_in": "r²SCAN+rVV10", "starting_structure": "a measured one from the Crystallography Open Database"}, "values": {"filled_shells": {"H 1s": {"electrons_per_atom": 0.5, "centre_eV": -5.45, "lower_mark_eV": -8.8, "upper_mark_eV": -1.1}, "C 2p": {"electrons_per_atom": 2.2, "centre_eV": -5.1, "lower_mark_eV": -7.5, "upper_mark_eV": -1.5}, "P 3p": {"electrons_per_atom": 1.1, "centre_eV": -4.83, "lower_mark_eV": -7.8, "upper_mark_eV": -2.0}, "O 2p": {"electrons_per_atom": 4.8, "centre_eV": -2.78, "lower_mark_eV": -7.1, "upper_mark_eV": -0.3}}, "shares_within_0.3_eV_of_the_valence_band_top_percent": {"O 2p": 92, "C 2p": 4, "H 1s": 3, "the rest": 2}, "shares_within_0.3_eV_of_the_conduction_band_bottom_percent": {"C 2p": 51, "O 2p": 32, "H 1s": 9, "the rest": 7}, "shares_of_the_highest_filled_state_percent": {"O 2p": 90, "C 2p": 5, "H 1s": 4, "the rest": 1}, "shares_of_the_lowest_empty_state_percent": {"C 2p": 50, "O 2p": 32, "H 1s": 10, "P 3p": 1, "the rest": 8}}, "ground_state": {"method": "r²SCAN+rVV10", "program": "our DFT code", "energy_above_hull_meV_per_atom": 97, "magnetic_order": "none"}, "run_times": {"this_property": ["Our DFT code, r²SCAN+rVV10 single point with density of states (56 atoms, 45 k-points, 330-point k-mesh for the density of states): 82 s on 16 vCPUs (AMD EPYC)."]}}